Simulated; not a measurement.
{"formula": "YSc3(BO3)4", "space_group": "R32", "property": "surface energy and band edges", "of": {"face": "(1 1 -2 3)", "terminations": ["O, with 2 O at 0.11 Å and B at 0.44 Å beneath it as cut", "O, with 3 O at 0.10 Å beneath it as cut"]}, "method": {"name": "r²SCAN on a slab, with HSE06 for the band edges that are marked so", "program": "dft", "known_error": "In our tests on ten faces, ionisation energies were on average 0.4 eV off in HSE06 and 0.8 in r²SCAN, and up to 1.1 and 1.7 too low (MgO), and seven faces' affinities 0.3 and 0.4 eV off on average, and up to 0.9 and 1.2; the surface energy is untested."}, "notes": ["The band edges are the crystal's own, and leave out the face's states in the gap, which either side may hold.", "The cut breaks 9.6 Sc–O (2.08 to 2.11 Å) and 3.2 Y–O (2.37 Å) bonds per nm², for the two new faces together.", "The slab's two sides differ, so its energy and stress are their means, and any pair of numbers is in the order of the terminations.", "The slab is bare and stoichiometric. A learned potential (PET-OMat) chose its cut and starting positions, from which r²SCAN relaxed it, with its middle held. A reconstruction may have been missed.", "The remaining notes are on the crystal's structure and ground state.", "The gap in r²SCAN is typically 20 to 30% too narrow, by our tests."], "values": {"mean_surface_energy_J_per_m2": 1.11, "ionisation_energy_eV": [7.06, 7.12], "electron_affinity_eV": [1.93, 1.99], "ionisation_energy_hse06_eV": [7.89, 7.97], "electron_affinity_hse06_eV": [1.32, 1.39], "filled_surface_states_above_valence_top_eV": 0.87, "empty_surface_states_below_conduction_bottom_eV": 0.39, "mean_tensile_surface_stress_averaged_over_directions_N_per_m": 1.0, "outer_atoms_move_out_from_slab_middle_A": [{"O": -0.11}, {"O": 0.01}]}, "structure": {"cell": {"a": 9.745, "c": 7.873}, "sites": [["Y", "3a", 0, 0, 0], ["Sc", "9d", 0.5451, 0, 0], ["B", "3b", 0, 0, 0.5], ["B", "9e", 0.4544, 0, 0.5], ["O", "9e", 0.5948, 0, 0.5], ["O", "9e", 0.8593, 0, 0.5], ["O", "18f", 0.0166, 0.2054, 0.1755]], "relaxed_in": "r²SCAN", "starting_structure": "a calculated one from the Alexandria database", "slab": {"atoms": 160, "thickness_A": 18.5, "surface_cell": {"a": 6.21, "b": 15.11, "gamma": 84.5}}}, "ground_state": {"method": "r²SCAN", "program": "dft", "energy_above_hull_meV_per_atom": 18, "magnetic_order": "none"}, "notes_on_the_results": {"notes": ["Another cut of this face gives 1.07 J/m², as the mean of its two sides."]}, "run_times": {"this_property": ["The learned potential PET-OMat, first guess at the structure, which DFT may not use (20 atoms): 9 s on 4 vCPUs (AMD EPYC).", "The learned potential PET-OMat, screening and relaxations of candidate slabs, 4 runs: from 3.3 min (at most 128 atoms, 1 face) to 11 min (at most 128 atoms, 12 faces) on 16 vCPUs, summing to 26 min.", "r²SCAN single point, 15 runs (cell with vacuum): from 11 s (60 atoms, 4 k-points) to 2.6 min (160 atoms, 8 k-points) on 16 vCPUs, summing to 13 min.", "r²SCAN single point, 4 runs: from 14 s (20 atoms, 80 k-points) to 19 s (20 atoms, 88 k-points) on 4 vCPUs (AMD EPYC), summing to 67 s.", "r²SCAN relaxation in a fixed cell, 8 runs (cell with vacuum): from 25 s (40 atoms, 9 k-points, 7 steps) to 2.3 min (160 atoms, 6 k-points, 7 steps) on 16 vCPUs, summing to 9.1 min.", "r²SCAN single point with band energies, 4 runs (cell with vacuum): from 41 s (60 atoms, 16 k-points, bands at 20 k-points) to 3.5 min (160 atoms, 8 k-points, bands at 17 k-points) on 16 vCPUs (AMD EPYC), summing to 8.4 min.", "r²SCAN single point with band energies, 2 runs (20 atoms, bands at 1 k-point): 6 s (3×3×3 k-mesh) and 8 s (54 k-points) on 4 vCPUs.", "HSE06 single point with band energies (20 atoms, 3×3×3 k-mesh, bands at 3 k-points): 14 s on 16 vCPUs (AMD EPYC).", "HSE06 single point, 4 runs (cell with vacuum): from 42 s (60 atoms, 4 k-points) to 81 s (100 atoms, 2 k-points) on 16 vCPUs, summing to 4.3 min.", "Together these used 16 vCPU-hours.", "These runs were for 4 cuts of its faces together."]}}